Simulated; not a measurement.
{"formula": "FeGe", "space_group": "P2_13", "property": "magnetocrystalline anisotropy and orbital moments", "method": {"name": "r²SCAN with spin–orbit coupling, in the projected form, by second variation, summed by tetrahedra, without the spins' canting", "program": "dft", "known_error": "On 20 ferromagnetic metals in our tests, given their measured structures and orders, it had the measured easy direction for 16 and the anisotropy constant within a factor of two for 10, but another order can reverse its sign. r²SCAN has no unique form for spins that can tilt. On 60 random magnets with small cells, in the DFT code but with smearing, older PAW data and coarser k-meshes, the spin–orbit part in its multicollinear form, which we trust less, differed from the projected form's by a median of 21%, and had the other sign for 6."}, "notes": ["The anisotropy is for 0 K, and includes the dipolar energy. We haven't tested the orbital moments against measurements.", "The remaining notes are on the crystal's structure and ground state.", "A real form can lie above another if it is made at high pressure or temperature. DFT can also misrank two forms, as r²SCAN puts rutile above anatase, and hcp Co above bcc.", "r²SCAN puts the magnetic metals Cr, Fe and Co too low in energy beside many of their compounds, so one that has been made can seem unstable, most of all where that element is among its competing phases.", "r²SCAN can give a metal moments that are too large, or that the real one lacks, and can choose the wrong order."], "caution": "Some of these results are doubtful; see the notes after them.", "values": {"anisotropy_constant_MJ_per_m3": 0.062, "anisotropy_energy_meV_per_magnetic_atom": 0.01, "easy_axis": "c", "hard_axis": "a", "direction_is_clear_of_the_k_point_error": true, "orbital_moments_μB": {"spins along c": {"Fe": 0.055, "Ge": 0.0}, "spins along b": {"Fe": 0.059, "Ge": -0.002}}}, "structure": {"cell": {"a": 4.723}, "sites": [["Fe", "4a", 0.1146, 0.1146, 0.1146], ["Ge", "4a", 0.4074, 0.4074, 0.4074]], "relaxed_in": "r²SCAN", "starting_structure": "a measured one from the Crystallography Open Database"}, "ground_state": {"method": "r²SCAN", "program": "dft", "energy_above_hull_meV_per_atom": 164, "magnetic_order": "antiferromagnetic"}, "notes_on_the_results": {"notes": ["In the calculated order, spins are opposed in 2/3 of the Fe–Fe pairs at 2.90 Å. The real crystal's pattern can be another.", "Spin–orbit coupling is added to the collinear state by second variation. In r²SCAN the spin moments within atomic spheres are Fe ±2.26 μB.", "The easiest direction is c. Spins along b cost 0.0102 meV per magnetic atom more, and along a, the hardest, 0.0157. The barrier between the first two is K = 0.062 MJ/m³, to within about 0.029 from the k-points and how they are summed. The order has less symmetry than the crystal, and these directions are for one of its domains.", "In meV per magnetic atom, the energy along b less that along c is made of −0.0121 from spin–orbit coupling in second variation with smearing, −0.0095 from removing the smearing and +0.0317 from the dipolar fields between the atoms (without a sample's shape). Half the change in each element's spin–orbit energy is Fe −0.0523, Ge +0.0411. That splits what two elements cause together equally between them, and would add up to the first part if second order were exact. The shares leave out what removing the smearing adds, so they are at best a rough guide to which element causes the anisotropy.", "Orbital moments are means over a site's atoms, projected on orthogonalised (Löwdin) atomic orbitals, in second variation, and positive where parallel to the atom's spin.", "The elements' parts nearly cancel, so second variation may be far off a self-consistent result.", "The dipolar part is summed over the spin density of the run without spin–orbit coupling. It leaves out each atom's field on itself, taking an atom to be all the points that lie nearest to it. With touching spheres as the atoms, it would be +0.0301 meV per magnetic atom, in place of +0.0317.", "In its projected form, r²SCAN sees the spin density only along the direction that is being tested, so a tilt of the spins away from that direction has no exchange field. Symmetry lets the spins cant when they lie along some of these directions. The projected form leaves out the energy of that canting, which can exceed the whole anisotropy, and reverse its sign.", "The finest k-mesh has 10,368 points. The directions' energies are summed on it by tetrahedra, which have no smearing but converge more slowly with the k-mesh. The density, the spin and orbital moments and the elements' shares have a Gaussian smearing of 0.1 eV. The PAW data and the cutoff, of 561 eV, are the defaults of the DFT code.", "The remaining notes are on the crystal's structure and ground state.", "Another structure of this formula, one from the Materials Project in space group P6/mmm, lies 105 meV per atom below the crystal.", "In its magnetic order, a distortion strains the crystal by up to 1.7% and shifts atoms by up to 0.09 Å, which is averaged out in the structure that is given."]}, "run_times": {"this_property": ["r²SCAN single point (8 atoms, 384 k-points, spin-polarised): 63 s on 8 vCPUs (Intel Xeon).", "NumPy and SciPy, dipolar sum over the spin density: 6 s on 8 vCPUs (Intel Xeon).", "r²SCAN single point with force-theorem magnetic anisotropy, continued from the converged state, 2 runs (8 atoms, 384 k-points, spin-polarised): 16 min (3,072-point k-mesh for the non-self-consistent bands) and 39 min (10,368-point k-mesh for the non-self-consistent bands) on 8 vCPUs (Intel Xeon).", "Together these used 7.4 vCPU-hours."]}}